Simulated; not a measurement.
{"film": "amorphous In–Ga–Zn oxide (In:Ga:Zn = 5:1:6)", "defect": "an oxygen vacancy", "method": "Plane-wave PAW DFT in VASP 6.6.1, with the potentials In_d, Ga_d_GW, Zn, O and H, at 450 eV, in a periodic amorphous cell of about 72 metal atoms, made self-consistent at the one k-point (¼, ¼, ¼). Each run begins with a rough one in PBEsol, which in a charged cell gives a BRMIX warning, as it starts from neutral atoms. Every run is a single point at a structure that r²SCAN relaxed in our DFT code, in a cell that a learned potential had quenched. A defect's structure is a minimum from a search about one site. It needn't be the lowest there, nor its charge the stable one. The cell has one defect for about 100 O, and a uniform background cancels any charge. Its O are matched to the perfect film's by the least movement, which also names any vacant site, and a distance from the defect is from the nearest of that site and its H. The O K edge is the absorption of X-rays by one O's 1s electron, in the dipole approximation, as the mean of three polarisations. The cell is made self-consistent, without spin, with a whole 1s electron or half of one taken from that O and from the cell, in the meta-GGA r²SCAN or LAK. With that density held, the empty levels are found at four special k-points. A line's energy is its level, plus the cost in total energy of the whole hole in the same functional, plus one constant for each method, which puts crystalline ZnO's highest peak at 537.6 eV, the median of seven published spectra, which span 1.1 eV. Lines are Gaussians, 1 eV wide at half height, and there are no vibrations or excitations of a second electron. Everything is for 528 to 548 eV. The edge is where the cross-section first reaches 0.25 Mb, the mean energy is weighted by it, and a peak is a maximum that stands out by 3% of the highest. An initial-state shift is the depth of r²SCAN's 1s level with no hole, less the mean in the perfect cell. For that, the levels of the half of the atoms that lie furthest from the defect are aligned with the perfect cell's. The O is the hydroxyl's, or at a vacancy the one within 4 Å whose level the vacancy changes most, up or down. It's compared with the O at the same site of the perfect film. A film's spectrum would be the mean over all its O. The initial-state shifts aren't corrected for the charged defect's periodic images or background. In, Ga and Zn count as bonded to O within 2.65, 2.35 and 2.5 Å, and to H within 2.45, 2.2 and 2.25, and H to O within 1.3.", "film's_making": "The film is modelled by 7 cubic, periodic and stoichiometric cells of 162 atoms, with no surface and no hydrogen of their own. A learned potential cooled each from a melt, at 10 K/ps from 1,900 to 700 K, at no pressure. 1 more of this film's cells was dropped for beginning to crystallise. r²SCAN relaxed the cells to zero pressure, though a cube keeps a shear stress of about 1 GPa, and aged them: it put a vacancy (neutral, and +2) or a proton at each O, or a hydride beside each metal atom, relaxed, undid that and relaxed again, and kept any form that was over 0.04 eV lower with no O–O or metal–metal bond. A wider search can still find lower ones. A sputtered or ALD film isn't made so, and its structure may differ.", "known_errors": "At three sites in r²SCAN with a whole hole, a 3×3×3 mesh in place of the four k-points changed the cross-section by 1% on average, and moved the edge and peaks by at most 0.1 eV, though a faint peak can come or go. No larger cell was tried, and no second code has repeated a spectrum.", "lab_check": "Six measured peaks of crystalline β-Ga₂O₃, In₂O₃ and Mg(OH)₂ were compared with our nearest ones. On the scale that we had fixed beforehand, from the highest peaks of ZnO and MgO, r²SCAN's with a whole hole were 1.0 eV off on average, or 30% of the peaks' spacing, which misses our bar of 15%. That matched different peaks of MgO, so after seeing the spectra we set the scale here on ZnO alone. On it the miss is 0.5 eV (15%) with a whole hole in either functional, which is no fresh test. Half a hole does as well on the oxides, but gives no separate first peak in the hydroxide. The heights weren't checked, and we found no measured spectrum of a film like these or of a defect.", "series": "O K edges: oxygen vacancies in amorphous In–Ga–Zn oxide (In:Ga:Zn = 5:1:6)", "cell": {"name": "cell 3, site 79", "atoms_with_no_defect": "In30 Ga6 Zn36 O90", "side_Å": 12.78, "film's_density_g/cm³": 6.14}, "charge": "+2", "metals_about_the_vacant_site_in_the_perfect_film": "In2Zn2", "atoms_within_4_Å_of_the_defect_or_described_below,_by_their_numbers_in_this_cell,_xyz_in_Å": "the vacant site: 0.00 0.00 0.00; O 89: -0.71 -1.37 -0.81; In 8: 0.38 -0.19 -2.16; Zn 39: -0.03 -2.06 0.83; Zn 65: 1.07 0.25 1.96; In 14: -1.11 2.02 -0.18; O 82: -0.13 1.81 1.62; O 145: 0.28 1.78 -1.69; O 158: 1.73 -1.45 1.38; O 72: 3.16 0.47 -1.03; O 140: -3.07 1.46 -0.02; O 92: -1.24 -2.17 2.45; O 117: 2.57 1.52 1.90; Zn 62: -2.18 -2.51 -1.49; O 116: 1.90 -1.29 -2.84; Ga 31: -3.70 -0.23 -0.09; O 95: -3.29 -0.86 -1.82; Zn 71: 1.32 3.16 1.78; O 93: 0.56 0.13 3.84; Ga 35: 3.77 1.02 0.62", "about_this_form": ["The film doesn't go back once this defect is undone, so its changes include a lasting rearrangement."], "O": "atom 89", "is": "the most changed O within 4 Å", "neighbours_(and_how_many_O_each_metal_has)": "Zn at 1.91 Å (4 O), Zn at 1.98 Å (4 O), In at 2.10 Å (4 O)", "from_the_defect_Å": 1.74, "in_the_perfect_film": "Zn at 1.87 Å (4 O), Zn at 1.87 Å (4 O), Zn at 1.93 Å (4 O)", "moved_from_there_Å": 1.35, "initial-state_shift_in_r²SCAN_eV": 0.2, "of_which_the_change_from_the_perfect_film_eV": 0.91, "absorption_in_the_perfect_film": {"cross-section_in_Mb_at_every_0.5_eV_from_528_eV": {"r²SCAN, whole hole": "0.00 0.00 0.00 0.00 0.02 0.05 0.12 0.23 0.35 0.44 0.56 0.71 0.78 0.86 0.93 0.92 0.86 0.84 0.78 0.70 0.60 0.56 0.53 0.49 0.47 0.47 0.45 0.42 0.44 0.49 0.48 0.42 0.39 0.38 0.38 0.40 0.45 0.46 0.43 0.40 0.41", "r²SCAN, half a hole": "0.00 0.00 0.01 0.02 0.05 0.10 0.18 0.27 0.31 0.39 0.54 0.66 0.75 0.84 0.94 0.98 1.01 1.03 0.97 0.84 0.77 0.74 0.65 0.60 0.61 0.59 0.53 0.52 0.58 0.60 0.55 0.49 0.46 0.44 0.44 0.49 0.53 0.52 0.48 0.48 0.47", "LAK, whole hole": "0.00 0.00 0.00 0.01 0.02 0.06 0.14 0.25 0.36 0.44 0.58 0.73 0.78 0.85 0.92 0.88 0.81 0.78 0.73 0.66 0.58 0.54 0.52 0.49 0.46 0.46 0.44 0.41 0.42 0.47 0.45 0.40 0.38 0.37 0.37 0.39 0.44 0.45 0.43 0.40 0.40"}, "peaks_in_eV_(and_Mb)": {"r²SCAN, whole hole": "535.2 (0.94), 542.6 (0.50), 546.3 (0.46)", "r²SCAN, half a hole": "536.4 (1.03), 542.3 (0.61), 546.1 (0.53)", "LAK, whole hole": "535.1 (0.92), 542.6 (0.47), 546.4 (0.45)"}, "edge_eV": {"r²SCAN, whole hole": 531.59, "r²SCAN, half a hole": 531.38, "LAK, whole hole": 531.51}, "mean_energy_eV": {"r²SCAN, whole hole": 538.78, "r²SCAN, half a hole": 538.97, "LAK, whole hole": 538.72}}, "absorption_with_the_defect": {"cross-section_in_Mb_at_every_0.5_eV_from_528_eV": {"r²SCAN, whole hole": "0.00 0.00 0.00 0.00 0.01 0.05 0.14 0.32 0.55 0.78 0.96 0.94 0.92 0.89 0.79 0.71 0.68 0.65 0.55 0.47 0.45 0.43 0.43 0.49 0.51 0.47 0.45 0.47 0.47 0.40 0.35 0.35 0.41 0.48 0.47 0.41 0.40 0.41 0.38 0.34 0.32", "r²SCAN, half a hole": "0.00 0.00 0.00 0.01 0.03 0.10 0.23 0.38 0.52 0.73 0.86 0.97 1.08 1.05 0.90 0.82 0.88 0.88 0.74 0.64 0.57 0.53 0.57 0.61 0.58 0.54 0.55 0.57 0.52 0.44 0.41 0.46 0.54 0.56 0.49 0.46 0.47 0.44 0.39 0.36 0.37", "LAK, whole hole": "0.00 0.00 0.00 0.00 0.02 0.06 0.16 0.35 0.59 0.83 0.98 0.94 0.93 0.87 0.75 0.66 0.63 0.60 0.53 0.45 0.43 0.41 0.42 0.48 0.50 0.46 0.44 0.46 0.46 0.39 0.34 0.33 0.40 0.48 0.47 0.41 0.40 0.39 0.36 0.33 0.32"}, "peaks_in_eV_(and_Mb)": {"r²SCAN, whole hole": "533.1 (0.97), 539.8 (0.52), 541.7 (0.48), 544.6 (0.49)", "r²SCAN, half a hole": "534.1 (1.09), 536.2 (0.90), 539.5 (0.61), 541.4 (0.57), 544.3 (0.57)", "LAK, whole hole": "533.0 (0.98), 539.8 (0.51), 541.7 (0.47), 544.6 (0.49)"}, "edge_eV": {"r²SCAN, whole hole": 531.32, "r²SCAN, half a hole": 531.06, "LAK, whole hole": 531.26}, "mean_energy_eV": {"r²SCAN, whole hole": 538.37, "r²SCAN, half a hole": 538.42, "LAK, whole hole": 538.29}}, "change_from_the_perfect_film_eV": {"edge": {"r²SCAN, whole hole": -0.27, "r²SCAN, half a hole": -0.32, "LAK, whole hole": -0.25}, "mean energy": {"r²SCAN, whole hole": -0.41, "r²SCAN, half a hole": -0.55, "LAK, whole hole": -0.42}}, "run_times": ["r²SCAN ground state, with core levels and field gradients, in VASP, 2 runs (161 to 162 atoms): 580 to 588 s each on 16 vCPUs (AMD EPYC).", "r²SCAN single point with a core hole, and its absorption at that density, in VASP, 2 runs (161 to 162 atoms): 1,745 to 1,961 s each on 16 vCPUs (AMD EPYC, Intel Xeon).", "r²SCAN single point with half a core hole, and its absorption at that density, in VASP, 2 runs (161 to 162 atoms): 2,139 to 2,264 s each on 16 vCPUs (Intel Xeon).", "LAK single point with a core hole, and its absorption at that density, in VASP, 2 runs (161 to 162 atoms): 1,362 to 2,399 s each on 16 vCPUs (AMD EPYC).", "LAK ground state, with core levels and field gradients, in VASP, 2 runs (161 to 162 atoms): 645 to 673 s each on 16 vCPUs (AMD EPYC, Intel Xeon)."]}